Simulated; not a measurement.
{"formula": "Cr3FeRh6", "space_group": "P2_1/m", "property": "relaxed structure and formation energy", "method": {"name": "r²SCAN", "program": "dft", "known_error": "On magnetic metals in our tests, it missed measured formation enthalpies by 0.08 eV per atom and volumes by 2% on average. Its competing phases and elements may have used any of our builds. Put on one zero, their energies agreed within 0.13 meV per atom in nine of ten, but about one magnetic run in fifty ended in another state."}, "notes": ["A learned potential took the relaxation's first steps, and DFT finished it. No distortion of lower symmetry was looked for, except any that an order of spins or orbitals brings, so the crystal may be unstable against one.", "The hull is built from a list of measured and predicted phases of these elements, in the same method. Most of those were relaxed by a learned potential and then loosely by DFT, which in a few left the potential's cell as it was.", "In our tests the cohesive energies of 22 transition metals missed by 0.4 eV per atom on average, and a compound carries its elements' errors in proportion.", "The states at the Fermi level are averaged over about 0.1 eV.", "A label such as Cr1 counts that element's sites, in the structure's order.", "The formation energy is relative to antiferromagnetic bcc Cr, ferromagnetic bcc Fe and fcc Rh.", "Our list of phases has no other structure of this formula, so none was compared.", "r²SCAN puts the magnetic metals Cr, Fe and Co too low in energy beside many of their compounds, so one that has been made can seem unstable, most of all where that element is among its competing phases. In our tests, the formation energies of CoSb, Co₂P, Zr₂Co, HfCo₂, FeGe, FeSi and Cr₃Si lay about 0.1 to 0.2 eV per atom above measured ones, but those of Pt's alloys with Cr or Fe (CrPt₃, FePt, FePt₃ and Fe₃Pt) lay about as far below.", "r²SCAN can give a metal moments that are too large, or that the real one lacks, and can choose the wrong order."], "values": {"formation_energy_eV_per_atom": -0.133, "energy_above_hull_meV_per_atom": 36, "cohesive_energy_eV_per_atom": 4.91, "band_gap_eV": 0.0, "states_at_fermi_level_per_eV_per_atom": 0.91, "unenhanced_sommerfeld_coefficient_mJ_per_K2_per_mol_of_atoms": 2.15, "density_g_per_cm3": 10.23, "volume_Å3_per_atom": 13.46, "magnetic_order": "antiferromagnetic", "kind_of_order_is_decided_in_this_method": true, "net_moment_μB_per_formula_unit": 0.0, "dimensions_of_bonding": 3, "is_polar": false, "nearest_neighbours_Å": {"Fe–Rh": 2.59, "Cr–Rh": 2.61, "Rh–Rh": 2.64}, "neighbours": {"Cr1": "8 Rh at 2.63 to 2.67 Å, 3 Cr (2 at 2.70 and 1 at 2.71 Å) and 1 Fe at 2.76 Å [anticuboctahedron]", "Cr2": "11 Rh at 2.64 to 2.73 Å and 1 Cr at 2.71 Å [anticuboctahedron]", "Cr3": "9 Rh at 2.61 to 2.70 Å, 2 Cr at 2.70 Å and 1 Fe at 2.79 Å [anticuboctahedron]", "Fe": "8 Rh at 2.59 to 2.63 Å, 2 Fe at 2.71 Å and 2 Cr at 2.76 and 2.79 Å [anticuboctahedron]", "Rh1 and Rh2": "3 Fe at 2.61 to 2.63 Å, 4 Cr at 2.63 to 2.73 Å and 5 Rh at 2.69 to 2.76 Å [anticuboctahedron]", "Rh3": "5 Cr at 2.61 to 2.70 Å, 1 Fe at 2.63 Å and 6 Rh at 2.64 to 2.76 Å [anticuboctahedron]", "Rh4": "8 Rh at 2.64 to 2.76 Å and 4 Cr (2 at 2.67 and 2 at 2.68 Å) [anticuboctahedron]", "Rh5": "1 Fe at 2.59 Å, 4 Cr (3 at 2.64 and 1 at 2.73 Å) and 7 Rh at 2.66 to 2.71 Å [anticuboctahedron]", "Rh6": "7 Cr at 2.63 to 2.70 Å and 5 Rh (3 at 2.67, 1 at 2.71 and 1 at 2.73 Å) [anticuboctahedron]"}, "lowest_mixture_of_other_formulas": [{"formula": "CrRh3", "space_group": "Pm-3m", "share_of_atoms": 0.4, "formation_energy_eV_per_atom": -0.155, "structure_is_from": "the Materials Project"}, {"formula": "CrRh", "space_group": "P4/mmm", "share_of_atoms": 0.4, "formation_energy_eV_per_atom": -0.15, "structure_is_by_analogy": true}, {"formula": "FeRh", "space_group": "Pm-3m", "share_of_atoms": 0.2, "formation_energy_eV_per_atom": -0.235, "structure_is_from": "the Materials Project"}], "energy_above_that_mixture_meV_per_atom": 36}, "structure": {"cell": {"a": 7.136, "b": 4.294, "c": 9.373, "beta": 110.45}, "sites": [["Cr", "2e", 0.1, 0.25, 0.2284], ["Cr", "2e", 0.2974, 0.25, 0.0279], ["Cr", "2e", 0.6848, 0.25, 0.631], ["Fe", "2e", 0.8929, 0.25, 0.4282], ["Rh", "2e", 0.0834, 0.25, 0.7233], ["Rh", "2e", 0.2861, 0.25, 0.5257], ["Rh", "2e", 0.5, 0.25, 0.3305], ["Rh", "2e", 0.4966, 0.25, 0.8331], ["Rh", "2e", 0.7055, 0.25, 0.1367], ["Rh", "2e", 0.896, 0.25, 0.9323]], "relaxed_in": "r²SCAN", "before_relaxation": {"source": "a calculated one from the Alexandria database", "space_group": "P2_1/m", "cell": {"a": 7.104, "b": 4.249, "c": 9.309, "beta": 109.42}, "sites": [["Cr", "2e", 0.1065, 0.25, 0.2333], ["Cr", "2e", 0.2939, 0.25, 0.0327], ["Cr", "2e", 0.6971, 0.25, 0.631], ["Fe", "2e", 0.9005, 0.25, 0.4376], ["Rh", "2e", 0.0862, 0.25, 0.7256], ["Rh", "2e", 0.2914, 0.25, 0.5272], ["Rh", "2e", 0.4965, 0.25, 0.3304], ["Rh", "2e", 0.5005, 0.25, 0.8379], ["Rh", "2e", 0.7082, 0.25, 0.1348], ["Rh", "2e", 0.8965, 0.25, 0.9299]]}}, "run_times": {"relaxation_and_ground_state": ["The learned potential PET-OMat, first guess at the structure, which DFT may not use (20 atoms): 17 s on 4 vCPUs (AMD EPYC).", "r²SCAN single point (20 atoms, 36 k-points, spin-polarised): 2.4 min on 4 vCPUs (Intel Xeon).", "r²SCAN relaxation, 3 runs (spin-polarised): from 2.1 min to 2.1 min (both of those: 20 atoms, 144 k-points, 6 steps) on 16 vCPUs (Intel Xeon), summing to 6.3 min.", "r²SCAN single point, 61 runs: from 16 s (20 atoms, 168 k-points, light settings) to 3.1 min (40 atoms, 84 k-points, spin-polarised, light settings) on 16 vCPUs (Intel Xeon), summing to 61 min.", "r²SCAN single point with band energies (40 atoms, 168 k-points, bands at 118 k-points, spin-polarised): 6.7 min on 16 vCPUs (Intel Xeon).", "Together these used 20 vCPU-hours."]}}